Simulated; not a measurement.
{"formula": "Ag2ZnAl2", "space_group": "C2/c", "property": "plasma frequency and Fermi velocity", "method": {"name": "r²SCAN", "program": "The DFT code and BoltzTraP2 26.3.1", "known_error": "In our tests on 28 metals, its plasma frequencies missed the measured ones by 13% in the median and were mostly too high, most of all in the magnets Fe and FeSn, at 1.7 and 2.6 times the measured."}, "notes": ["BoltzTraP2 interpolated the bands from 7866 irreducible k-points. The sums over the Fermi surface are at 300 K, without spin–orbit coupling. The plasma frequency is Drude's, unscreened. All electrons are taken to have one mean free path λ, which isn't calculated. Correlations that make electrons heavier are left out."], "structure": {"cell": {"a": 9.961, "b": 4.834, "c": 7.305, "beta": 114.58}, "sites": [["Ag", "8f", 0.1909, 0.1614, 0.1444], ["Zn", "4e", 0, 0.8263, 0.25], ["Al", "8f", 0.1024, 0.338, 0.45]], "relaxed_in": "r²SCAN", "starting_structure": "a calculated one from the Alexandria database"}, "values": {"plasma_frequency_eV": 6.77, "rms_fermi_velocity_1e5_m_per_s": 11.2, "resistivity_times_mean_free_path_1e-16_ohm_m2": 12.6, "lowest_plasma_frequency_eV": 5.6, "highest_plasma_frequency_eV": 8.52, "resistivity_times_mean_free_path_along_best_axis_1e-16_ohm_m2": 8.38, "resistivity_times_mean_free_path_along_worst_axis_1e-16_ohm_m2": 17.6}, "ground_state": {"method": "r²SCAN", "program": "dft", "energy_above_hull_meV_per_atom": 40, "magnetic_order": "none"}, "notes_on_the_results": {"notes": ["The plasma frequency is 8.52 eV at 14° from a, 5.81 at 14° from the normal to the ab plane and 5.60 along b, with a root mean square of 6.77. On their own k-mesh, these sums have 0.22 states per eV and atom at the Fermi level.", "The resistivity times λ is 8.38 × 10⁻¹⁶ Ω m² at 16° from a, 16.4 at 16° from the normal to the ab plane and 17.6 along b, with a harmonic mean of 12.6."]}, "run_times": {"this_property": ["r²SCAN single point with band energies, 16 runs (10 atoms, 288 k-points): from 10 s (bands at 137 k-points) to 28 s (bands at 935 k-points) on 16 vCPUs (AMD EPYC), summing to 5.2 min.", "BoltzTraP2, band interpolation and Boltzmann transport, 4 runs (10 atoms, 6 bands): from 13 s (137 irreducible k-points) to 54 s (2,806 irreducible k-points) on 4 vCPUs (AMD EPYC), summing to 93 s.", "BoltzTraP2, band interpolation and Boltzmann transport (10 atoms, 6 bands, 7,866 irreducible k-points): 4.0 min on 32 vCPUs (AMD EPYC).", "Together these used 3.6 vCPU-hours."]}}